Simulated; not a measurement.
{"subject": "A step of wet etching: the Ga–N bond of GaCl₂(H₂O)–NH₂, attacked in water by water, with 3 further water molecules", "context": "The cluster is a free molecule that stands for one site of GaN, with no lattice to hold it. A metal starts with at most four neighbours here, fewer than it has in many solids, and so may react far more easily than its film. Its levels include its uptake of water, which is taken to be fast, so they aren't like for like with a nonmetal's. It can take up only the case's own few waters, which it shares with any second metal, so it may still have too few. The etchant is met in rinses and every aqueous bath. Clusters and etchants are crossed systematically, so this needn't be a workable etch, and one step's rate isn't a film's etch rate.", "cluster_smiles": "[OH2]->[Ga:1]([Cl])([Cl])[NH2:2]", "etchant_smiles": "[OH2:3]", "numbered_atoms": "1 is the centre, 2 leaves it, and 3 or an atom like it attacks. Protons on N, O, S and halogens are free to move, so the names are of the starting forms.", "total_charge": 0, "method": {"search": "A learned potential (OrbMol-v2), with a correction for the solvent that we fitted to DFT, searched at random for the complexes, intermediates and saddles, with protons passing directly or by way of the other molecules. It kept only paths on which the named etchant breaks the named bond, though a water may bind the centre too, and which leave the cluster's other bonds whole. So an attack by another of the molecules, on another bond or on a capping group may be faster. Most of that search ran on a quicker network that we taught to copy the potential, which then refined the lowest. A second search tried more of the waters on each metal, and other ways of sharing them and their protons, at the minima and saddles of the likelier paths, and a third did so again at those that then seemed to decide the barrier. DFT converged those that seemed clearly lower, and ωB97M-V chose among them. B3LYP-D4 binds each of a metal's ligands about 10 kJ/mol more weakly than ωB97M-V. That, and its liking for H₃O⁺, were then allowed for in choosing those forms, the paths and the side wells. All structures are closed shells, so no path by way of radicals, or of the solid's own electrons and holes, was searched.", "structures_and_vibrations": "B3LYP-D4 in PySCF, in a C-PCM continuum of water with SMD's radii (but at least 2 Å for metals), then converged the lowest candidates, followed each saddle downhill to both its ends by relaxations in short steps, and gave the vibrations, by differences of its forces. Its basis is def2-SVP on H to F, and def2-TZVP on heavier atoms without the main groups' f functions, with diffuse functions on N, chalcogens and halogens. Every structure, vibration and energy here is from DFT or beyond. ", "energies": "Final energies are single points by PySCF, in the def2-TZVPD basis with density fitting, in SMD's continuum of water at 25 °C, with SMD18's radii for Br and I and at least 2 Å for each metal. Elements past Kr have def2's scalar-relativistic core potentials, and there is no other relativity, no spin–orbit coupling and no counterpoise correction. The second continuum is C-PCM, with 1.2 times the van der Waals radii (1.32 Å for H, and at least 2.4 Å for metals) and no surface tensions. The values in a vacuum are on the same structures. There most ions with two or more negative charges don't bind their last electrons, which only the basis holds in. CCSD(T) is a composite estimate of its basis limit in a vacuum, with ωB97M-V's solvation energy added: Hartree–Fock in quadruple zeta, MP2's correlation extrapolated from triple and quadruple zeta (both by PySCF), and Psi4's DLPNO-CCSD(T) less its local MP2 in triple zeta, with its normal cut-offs, but for a tight one on pairs and looser ones on triples. The bases are jun-cc-pV(n+d)Z for H, B to F and Al to Cl, cc-pwCVnZ for the d block, and aug-cc-pwCVnZ less its highest diffuse shell for the heavier p block, with core potentials from Cu on. The d block's outer cores and the heavier p block's d shells are correlated, and other cores are frozen. On 14 small reactions of ours, the local approximation was 0.014 eV (0.6% of their mean size) from canonical CCSD(T) on average, and at most 0.04 eV (3%), and bound every complex a little too weakly.", "charges_and_bond_orders": "Charges, Wiberg's bond orders (both in intrinsic atomic orbitals) and frontier levels are ωB97M-V's in SMD. Atoms are numbered by their lines in that point's own structure, and angles are in degrees.", "free_energies": "A free energy adds to each method's energy the zero-point and thermal terms of a rigid rotor and harmonic oscillator, with Grimme's free-rotor entropy for soft modes, at 1 mol/L. Each state is the lowest arrangement that was found for it, with no symmetry number or entropy of conformers, so values are for one bond. Changes of conformer and of hydrogen bonds, the moves of protons away from an intermediate's centre or within the reactants' and products' complexes, and a metal's uptake of water are all taken to be fast.", "barriers_and_rates": "The barrier is the largest rise in free energy along the path, from the separate reactants, their complex, or any intermediate that is reached before that rise's top. B3LYP-D4, with estimated thermal terms, judges which minima off the path are so reached. But where such a minimum seemed deep enough to raise the barrier, and its way in lay within about 30 kJ/mol of that top, ωB97M-V at 25 °C settles it for all methods. Every method's barrier is along the path that is lowest by ωB97M-V, which needn't be its own lowest. Rates are Eyring's, with no tunnelling or recrossing. The continuum is that of pure water at 25 °C at every temperature, which is a rough stand-in for a hot or concentrated bath, and its own entropy is counted in the energy. Bringing molecules together costs a gas's entropy here, so a barrier from the separate reactants probably grows too fast with temperature, by roughly 15 kJ/mol in 100 K, and these rates give no reliable activation energy."}, "known_errors": "These calculations missed their check against measurements, in every method. On 31 measured rates of molecules in water, ωB97M-V's barriers are 13 kJ/mol (17%) off on average, which is over a hundredfold in rate. It orders 49 of 53 clearly different pairs of molecules' rates rightly, but its differences are about as far off as the measured ones are large. Against 19 etch rates of Si, Ge and their compounds, each taken as one site's barrier, it's 27 kJ/mol (30%) off, and orders only 16 of 21 clear pairs rightly, so it doesn't predict selectivities. Its 22 activation energies are 30 kJ/mol (51%) too low on average. No molecule tested an oxidation, fluoride's attack on Si, or any bond of Si or Ge but Si–O, and nothing tested HfO₂, ZrO₂, a low-k film or any III–V compound but AlN. For metals, ωB97M-V's barriers are 15 kJ/mol (29%) too low on average for eight exchanges on dissolved Al and Ga. Against nine etch rates of metals' oxides they are 44 (54%) too low, and order only 8 of 14 clear pairs rightly. In our own tests, three new searches in place of the one, with an earlier and less thorough way of following them up, moved 102 barriers by 4 kJ/mol (6%) on average, 13 of them by over 10, and by at most 26. Converging and vibrating the structures again in a triple-zeta basis on every atom moved 21 smaller cases' barriers by 1.2 kJ/mol (1.4%) on average, and by at most 4. The forces leave out the grid's response. Adding it, on a finer grid, moved 34 structures' free energies by 0.3 kJ/mol on average (0.4% of a typical barrier), and by at most 3.", "separate_reactants": {"about": "The zero of every level is the cluster alone at 1 mol/L, and the etchant together with its waters at 13.8 mol/L, which is pure water's 55.3 shared among such clusters, each in the continuum. The cluster's form has NH₃(Ga) and OH(Ga) in place of the named form's NH₂(Ga) and OH₂(Ga), since none was found that is clearly lower by ωB97M-V. Its metal has taken up no more water there, so the other levels include any that it then binds.", "cluster": {"centre": "Ga2", "centre's_charge": 1.08, "centre's_neighbours": [{"atoms": "Ga2–N1", "group": "NH₃, which leaves", "length_ang": 1.997, "bond_order": 0.48, "charge": -0.78, "hydrogen_bonds_accepted": 0}, {"atoms": "Ga2–O3", "group": "OH", "length_ang": 1.83, "bond_order": 0.7, "charge": -0.93, "hydrogen_bonds_accepted": 0, "angle_from_the_leaving_atom": 104}, {"atoms": "Ga2–Cl4", "group": "Cl", "length_ang": 2.214, "bond_order": 0.81, "charge": -0.44, "hydrogen_bonds_accepted": 0, "angle_from_the_leaving_atom": 106}, {"atoms": "Ga2–Cl5", "group": "Cl", "length_ang": 2.215, "bond_order": 0.81, "charge": -0.44, "hydrogen_bonds_accepted": 0, "angle_from_the_leaving_atom": 106}], "highest_filled_eV": -10.737, "lowest_empty_eV": 0.388}, "etchant_with_its_waters": {"molecules": "4 H₂O", "highest_filled_eV": -11.552}}, "mechanism": "hydrolysis, in which the metal's uptake of water isn't counted as a step of its own", "lowest_path_found": [{"point": "the reactants' complex", "molecules": "GaH₄NOCl₂ + 4 H₂O", "free_energy_at_25_C_kJ_per_mol": {"ωB97M-V": 16.3, "PBE0-D3(BJ)": 10.3, "r²SCAN-D4": 11.7, "LC-ωPBE-D3(BJ)": 15.5, "ωB97M-V in C-PCM": 15.5}, "energy_without_thermal_terms_by_ωB97M-V_kJ_per_mol": -35.0, "centre": "Ga2", "centre's_charge": 1.07, "centre's_neighbours": [{"atoms": "Ga2–N5", "group": "NH₃, which leaves", "length_ang": 1.977, "bond_order": 0.51, "charge": -0.79, "hydrogen_bonds_accepted": 0}, {"atoms": "Ga2–O1", "group": "OH", "length_ang": 1.851, "bond_order": 0.62, "charge": -0.85, "hydrogen_bonds_accepted": 2, "angle_from_the_leaving_atom": 104}, {"atoms": "Ga2–Cl3", "group": "Cl", "length_ang": 2.209, "bond_order": 0.84, "charge": -0.42, "hydrogen_bonds_accepted": 0, "angle_from_the_leaving_atom": 109}, {"atoms": "Ga2–Cl4", "group": "Cl", "length_ang": 2.21, "bond_order": 0.83, "charge": -0.42, "hydrogen_bonds_accepted": 0, "angle_from_the_leaving_atom": 108}]}, {"point": "saddle 1", "what": "Between the two ends of its descents, Ga2–N5 breaks.", "unstable_mode_per_cm": "142i", "that_mode_mostly_changes": ["Ga2–N5"], "free_energy_at_25_C_kJ_per_mol": {"ωB97M-V": 49.3, "PBE0-D3(BJ)": 50.3, "r²SCAN-D4": 45.2, "LC-ωPBE-D3(BJ)": 54.3, "ωB97M-V in C-PCM": 44.1}, "energy_without_thermal_terms_by_ωB97M-V_kJ_per_mol": 9.3, "centre": "Ga2", "centre's_charge": 1.04, "centre's_neighbours": [{"atoms": "Ga2–N5", "group": "NH₃, which leaves", "length_ang": 2.951, "bond_order": 0.11, "charge": -0.83, "hydrogen_bonds_accepted": 1}, {"atoms": "Ga2–O1", "group": "OH", "length_ang": 1.839, "bond_order": 0.65, "charge": -0.89, "hydrogen_bonds_accepted": 1, "angle_from_the_leaving_atom": 71}, {"atoms": "Ga2–Cl3", "group": "Cl", "length_ang": 2.217, "bond_order": 0.8, "charge": -0.44, "hydrogen_bonds_accepted": 0, "angle_from_the_leaving_atom": 83}, {"atoms": "Ga2–Cl4", "group": "Cl", "length_ang": 2.211, "bond_order": 0.82, "charge": -0.43, "hydrogen_bonds_accepted": 0, "angle_from_the_leaving_atom": 83}, {"atoms": "Ga2–O7", "group": "OH₂", "length_ang": 1.952, "bond_order": 0.45, "charge": -0.72, "hydrogen_bonds_accepted": 0, "angle_from_the_leaving_atom": 170}]}, {"point": "the products' complex", "molecules": "GaH₂O₂Cl₂⁻ + NH₄⁺ + 3 H₂O", "free_energy_at_25_C_kJ_per_mol": {"ωB97M-V": 4.9, "PBE0-D3(BJ)": 1.1, "r²SCAN-D4": -3.1, "LC-ωPBE-D3(BJ)": 5.6, "ωB97M-V in C-PCM": 4.2}, "energy_without_thermal_terms_by_ωB97M-V_kJ_per_mol": -45.0, "centre": "Ga2", "centre's_charge": 1.06, "centre's_neighbours": [{"atoms": "Ga2–N5", "group": "NH₄, which leaves", "length_ang": 3.862, "bond_order": 0, "charge": -0.61, "hydrogen_bonds_accepted": 0}, {"atoms": "Ga2–O1", "group": "OH", "length_ang": 1.859, "bond_order": 0.6, "charge": -0.85, "hydrogen_bonds_accepted": 2}, {"atoms": "Ga2–Cl3", "group": "Cl", "length_ang": 2.226, "bond_order": 0.81, "charge": -0.44, "hydrogen_bonds_accepted": 0}, {"atoms": "Ga2–Cl4", "group": "Cl", "length_ang": 2.228, "bond_order": 0.8, "charge": -0.45, "hydrogen_bonds_accepted": 0}, {"atoms": "Ga2–O8", "group": "OH", "length_ang": 1.856, "bond_order": 0.61, "charge": -0.86, "hydrogen_bonds_accepted": 2}]}], "barrier": {"at_25_C_kJ_per_mol": {"ωB97M-V": 49.3, "PBE0-D3(BJ)": 50.3, "r²SCAN-D4": 45.2, "LC-ωPBE-D3(BJ)": 54.3, "ωB97M-V in C-PCM": 44.1}, "range_over_the_methods_kJ_per_mol": 10.2, "that_range_as_percent_of_ωB97M-V's_barrier": 21, "by_ωB97M-V_it_runs": "from the separate reactants to saddle 1", "its_parts_by_ωB97M-V_kJ_per_mol": {"energy_in_a_vacuum": -50.3, "the_continuum": 59.7, "zero_point_energy": -0.3, "thermal_enthalpy": 2.6, "minus_T_times_entropy": 37.6}, "the_same_rise_by_the_structures'_B3LYP-D4_kJ_per_mol": 48.8}, "rates": [{"celsius": 25, "barrier_by_ωB97M-V_kJ_per_mol": 49.3, "log10_of_the_rate_per_second_in_pure_water": {"ωB97M-V": 4.2, "PBE0-D3(BJ)": 4.0, "r²SCAN-D4": 4.9, "LC-ωPBE-D3(BJ)": 3.3, "ωB97M-V in C-PCM": 5.1}}, {"celsius": 80, "barrier_by_ωB97M-V_kJ_per_mol": 57.4, "log10_of_the_rate_per_second_in_pure_water": {"ωB97M-V": 4.4, "PBE0-D3(BJ)": 4.2, "r²SCAN-D4": 5.0, "LC-ωPBE-D3(BJ)": 3.6, "ωB97M-V in C-PCM": 5.1}}, {"celsius": 160, "barrier_by_ωB97M-V_kJ_per_mol": 69.4, "log10_of_the_rate_per_second_in_pure_water": {"ωB97M-V": 4.6, "PBE0-D3(BJ)": 4.5, "r²SCAN-D4": 5.1, "LC-ωPBE-D3(BJ)": 4.0, "ωB97M-V in C-PCM": 5.2}}], "net_reaction": {"about": "That bond's reaction with the neutral reagent, between separate molecules in the continuum with no explicit water, each at 1 mol/L but for water, which is pure. The form of [NH2][Ga](<-[OH2])([Cl])[Cl] that is used has NH₃(Ga) and OH(Ga) in place of the named form's NH₂(Ga) and OH₂(Ga), since none was found that is clearly lower by ωB97M-V. Against eight measured equilibria, ωB97M-V's net reactions are 28 kJ/mol (109%) too favourable for the four in which HF replaces a borate's OH, and 6 (47%) off on average for the rest.", "smiles": "O + [NH2][Ga](<-[OH2])([Cl])[Cl] >> N + [OH][Ga](<-[OH2])([Cl])[Cl]", "free_energy_at_25_C_kJ_per_mol": {"ωB97M-V": 48.6, "PBE0-D3(BJ)": 53.3, "r²SCAN-D4": 50.2, "LC-ωPBE-D3(BJ)": 55.2, "CCSD(T)": 50.4, "ωB97M-V in C-PCM": 51.3}, "energy_without_thermal_terms_by_ωB97M-V_kJ_per_mol": 62.2}, "starts_in_the_search": 12323, "series": ["GaCl₂(H₂O) bound to an element of group V, in which what changes is the group that leaves", "GaCl₂(H₂O)–NH₂ with each etchant"], "structures_ang": {"the separate cluster": ["N -0.244 0.197 1.296", "Ga 0.060 0.145 -0.677", "O 0.556 -1.590 -0.988", "Cl 1.630 1.647 -1.102", "Cl -1.857 0.738 -1.616", "H -0.501 1.136 1.623", "H -0.998 -0.441 1.576", "H 0.755 -1.748 -1.923", "H 0.599 -0.084 1.810"], "the reactants' complex": ["O 0.226 1.270 1.207", "Ga -1.124 0.193 1.873", "Cl -2.949 1.334 2.372", "Cl -0.449 -1.043 3.575", "N -1.532 -1.027 0.373", "O 0.913 -1.925 -0.794", "O 0.356 -0.250 -2.927", "O 2.472 -0.213 0.755", "O -0.251 1.930 -1.393", "H 0.397 2.050 1.758", "H -0.653 -1.424 -0.034", "H -2.130 -1.808 0.663", "H -2.021 -0.533 -0.382", "H 1.537 -1.399 -0.242", "H 0.793 -1.382 -1.608", "H 1.105 0.002 -3.488", "H 0.138 0.564 -2.406", "H 1.698 0.364 0.978", "H 2.755 -0.589 1.602", "H -1.189 2.168 -1.445", "H -0.092 1.718 -0.438"], "saddle 1": ["O 0.867 -1.267 -0.763", "Ga -0.662 -0.523 -0.062", "Cl -0.695 -0.107 2.115", "Cl -2.623 -1.192 -0.833", "N -0.485 -3.327 0.841", "O 1.729 2.415 -0.273", "O -0.520 1.250 -0.867", "O 3.058 0.083 0.013", "O -2.552 2.849 -0.354", "H -0.683 -4.098 0.198", "H 0.846 -2.177 -0.415", "H -1.336 -3.182 1.387", "H 0.223 -3.665 1.497", "H 1.691 2.857 0.590", "H 2.308 1.616 -0.134", "H 0.336 1.745 -0.628", "H -1.292 1.866 -0.679", "H 3.752 -0.052 -0.649", "H 2.291 -0.478 -0.288", "H -3.067 2.504 0.393", "H -3.182 2.885 -1.091"], "the products' complex": ["O -0.535 1.387 -0.785", "Ga -0.869 -0.083 -1.873", "Cl -3.025 -0.188 -2.419", "Cl 0.359 0.033 -3.728", "N 1.627 -0.921 0.952", "O -0.945 1.092 1.895", "O -1.862 -1.542 1.519", "O -0.374 -1.546 -0.845", "O 2.082 1.644 -0.132", "H -0.920 2.204 -1.138", "H 1.946 0.021 0.625", "H -0.319 -2.371 -1.352", "H 1.217 -0.839 1.888", "H -1.622 1.728 2.169", "H -0.826 1.246 0.923", "H -1.401 -1.659 0.659", "H -1.613 -0.625 1.769", "H 2.418 -1.571 0.985", "H 0.896 -1.264 0.276", "H 1.143 1.629 -0.451", "H 2.624 1.625 -0.935"]}, "run_times": ["search by a learned potential (OrbMol-v2) plus a model of solvation, 7 runs (9 to 21 atoms): 22 to 1,041 s each on 16 vCPUs (AMD EPYC, Intel Xeon).", "convergence of saddles, with the descents to their ends, by B3LYP-D4 in C-PCM water, in PySCF (21 atoms): 408 s on 8 vCPUs (AMD EPYC).", "relaxation of the lowest candidates by B3LYP-D4 in C-PCM water, in PySCF, 2 runs (21 atoms): 265 to 269 s each on 8 vCPUs (AMD EPYC, Intel Xeon).", "vibrations by B3LYP-D4 in C-PCM water, in PySCF, 3 runs (21 atoms): 440 to 497 s each on 16 vCPUs (AMD EPYC).", "def2-TZVPD single points in PySCF, in four functionals in SMD water, and in ωB97M-V also in C-PCM and a vacuum, 8 runs (3 to 21 atoms): 14 to 738 s each on 4 vCPUs (AMD EPYC, Intel Xeon).", "search by a learned potential (OrbMol-v2) plus a model of solvation, 4 runs (3 to 9 atoms): 10 to 191 s each on 4 vCPUs (AMD EPYC).", "relaxation of the lowest candidates by B3LYP-D4 in C-PCM water, in PySCF, 5 runs (3 to 12 atoms): 17 to 150 s each on 4 vCPUs (AMD EPYC, Intel Xeon).", "vibrations by B3LYP-D4 in C-PCM water, in PySCF, 5 runs (3 to 12 atoms): 7 to 235 s each on 4 vCPUs (AMD EPYC, Intel Xeon)."]}